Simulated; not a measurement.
{"formula": "Ca2Ge", "space_group": "Pnma", "property": "Seebeck coefficient against doping and temperature", "of": {"carriers": "holes"}, "method": {"name": "Boltzmann equation at a constant relaxation time, on HSE06's bands with spin–orbit coupling, as our own script fitted them to its levels and r²SCAN's", "program": "The DFT code and BoltzTraP2 26.3.1", "known_error": "In our tests on 16 doped crystals with gaps under 1 eV in r²SCAN, it missed 66 measured coefficients by 20 μV/K in the median, and nine in ten by under 70. Our checks add no k-points between the lines that a note describes, so a value can occasionally be off by several times what they show, above all where many bands cross near an edge, as in a supercell."}, "notes": ["Each mass is that of one parabolic band with as many holes and the same conductivity or Seebeck coefficient. Those are of the holes alone, and count the undoped crystal's own among them.", "The values without an axis are for grains of all orientations side by side.", "While one sign of carrier conducts, the coefficient depends on how the relaxation time changes with energy, and not on its length. The second set of values has scattering in proportion to the density of states, which in doped crystals missed measurements by more, nearly always falling short, and sometimes had the wrong sign.", "The highest power factor is sought among the dopings of 10¹⁷ to 10²¹ per cm³ that give the coefficient the carriers' own sign, and leave the Fermi level within 0.5 eV of the gap.", "Doping only moves the Fermi level in the static crystal's bands, which is crude at 10²¹ per cm³. Phonon drag and polarons are left out, and whether the crystal can be so doped or so heated isn't calculated."], "caution": "Some of these results are doubtful; see the notes after them.", "structure": {"cell": {"a": 7.654, "b": 4.832, "c": 9.015}, "sites": [["Ca", "4c", 0.0188, 0.25, 0.1768], ["Ca", "4c", 0.1531, 0.25, 0.5757], ["Ge", "4c", 0.2536, 0.25, 0.8966]], "relaxed_in": "r²SCAN", "starting_structure": "a calculated one from the Materials Project"}, "values": {"net_doping_per_cm3": [1e+18, 1e+19, 1e+20, 1e+21], "seebeck_coefficient_microvolt_per_K": {"300 K": [431, 240, 85, 18], "600 K": [525, 331, 152, 44], "900 K": [227, 385, 206, 76]}, "seebeck_coefficient_with_scattering_by_density_of_states_microvolt_per_K": {"300 K": [374, 185, 43, -23], "600 K": [462, 269, 91, -29], "900 K": [98, 313, 136, -14]}, "seebeck_coefficient_by_axis_microvolt_per_K": {"a": {"300 K": [428, 236, 81, 10], "600 K": [520, 324, 143, 22], "900 K": [452, 378, 191, 44]}, "b": {"300 K": [447, 256, 102, 42], "600 K": [548, 363, 186, 96], "900 K": [-252, 405, 266, 153]}, "c": {"300 K": [450, 258, 103, null], "600 K": [552, 358, 178, 72], "900 K": [57, 410, 238, 108]}}, "conductivity_over_relaxation_time_1e18_per_ohm_m_s": {"300 K": [0.076, 0.73, 5.9, 25], "600 K": [0.059, 0.58, 5.0, 23], "900 K": [0.08, 0.45, 4.0, 20]}, "conductivity_over_relaxation_time_by_axis_1e18_per_ohm_m_s": {"a": {"300 K": [0.19, 1.8, 14, 51], "600 K": [0.14, 1.4, 12, 46], "900 K": [0.15, 1.0, 8.9, 38]}, "b": {"300 K": [0.016, 0.16, 1.5, 13], "600 K": [0.015, 0.15, 1.5, 12], "900 K": [0.057, 0.15, 1.4, 12]}, "c": {"300 K": [0.02, 0.2, 1.9, null], "600 K": [0.019, 0.19, 1.8, 12], "900 K": [0.036, 0.17, 1.6, 11]}}, "undoped_seebeck_coefficient_microvolt_per_K": {"600 K": -133, "900 K": -136}, "undoped_seebeck_coefficient_with_scattering_by_density_of_states_microvolt_per_K": {"600 K": -341, "900 K": -201}, "undoped_seebeck_coefficient_by_axis_microvolt_per_K": {"a": {"600 K": 462, "900 K": 279}, "b": {"600 K": -660, "900 K": -481}, "c": {"600 K": -365, "900 K": -329}}, "undoped_conductivity_over_relaxation_time_1e18_per_ohm_m_s": {"600 K": 0.0035, "900 K": 0.073}, "undoped_conductivity_over_relaxation_time_by_axis_1e18_per_ohm_m_s": {"a": {"600 K": 0.0046, "900 K": 0.091}, "b": {"600 K": 0.0045, "900 K": 0.086}, "c": {"600 K": 0.0016, "900 K": 0.041}}, "undoped_carriers_of_each_sign_per_cm3": {"600 K": 2.5e+16, "900 K": 6.5e+17}, "fermi_level_below_the_valence_band_top_eV": {"300 K": [-0.07, 0.0, 0.1, 0.36], "600 K": [-0.2, -0.07, 0.07, 0.33], "900 K": [-0.33, -0.18, 0.02, 0.29]}, "conductivity_mass_in_electron_masses": {"300 K": [0.37, 0.38, 0.47, 1.1], "600 K": [0.48, 0.48, 0.56, 1.2], "900 K": [0.63, 0.64, 0.71, 1.4]}, "seebeck_mass_in_electron_masses": {"300 K": [0.62, 0.62, 0.64, 0.59], "600 K": [0.65, 0.65, 0.67, 0.74], "900 K": [0.71, 0.71, 0.73, 0.88]}, "highest_power_factor_over_relaxation_time_1e10_W_per_m_K2_s": {"300 K": 5.2, "600 K": 12, "900 K": 18}, "doping_at_that_power_factor_per_cm3": {"300 K": 4e+19, "600 K": 9e+19, "900 K": 2e+20}, "seebeck_coefficient_at_that_power_factor_microvolt_per_K": {"300 K": 146, "600 K": 159, "900 K": 165}, "gap_of_these_bands_eV": 0.74}, "ground_state": {"method": "r²SCAN", "program": "dft", "energy_above_hull_meV_per_atom": 0, "magnetic_order": "none"}, "notes_on_the_results": {"notes": ["The bands are r²SCAN's, corrected by a fit to HSE06's own levels at 50 k-points. Near the edges the fit misses a point that is left out of it by about 8 meV, on average.", "The bands have a gap of 0.74 eV, against a gap of 0.60 eV in r²SCAN with spin–orbit coupling. HSE06 was made self-consistent on a thin k-mesh, which can widen a narrow gap by about 0.05 eV.", "Within 0.3 eV of their top, the valence bands have maxima at Γ (one valley).", "The sums count the calculated bands' states within 1.2 eV of the band edges, with BoltzTraP2's limit on the Fermi function's argument (fd._FD_XMAX) set to 60. For the second set, our script finds the mean squared velocity at each energy in bins of 0.005 meV, on up to eight randomly shifted k-meshes.", "BoltzTraP2 interpolated the bands from 793 k-points that symmetry leaves distinct, and misses further points near the edges by about 1 meV. The crystal's lattice planes lie up to 9.0 Å apart, so each k-point near a band edge was put on a line of 12 across the zone, at right angles to those planes. As a check, the sums were repeated with lines of half as many, and with a Fourier series that is smoother from one line to the next, each time with other random shifts. That changes the given tables of Seebeck coefficients and conductivities by 4% or less, with a coefficient's size taken as at least 86 μV/K and at most 500. Any that it changes by over 5%, or doesn't give, is null, as is an axis's coefficient wherever its conductivity is. So is any mass or power factor that rests on one, or itself changes by over 10%, or whose best doping isn't settled.", "The undoped crystal's own electrons and holes change the coefficient by 10 μV/K or more up to 10¹⁸ per cm³ at 900 K, and the second set's often at heavier doping and lower temperature too. Those values hang on the gap, and on giving electrons and holes the same relaxation time.", "The undoped values hang on the gap, and the coefficient above all on the assumption that electrons and holes have the same relaxation time. At 600 K they hold only for a perfect crystal, since a real one's defects can outnumber so few carriers. At 300 K so few carriers cross the gap that they aren't given.", "The remaining notes are on the crystal's structure and ground state.", "At its size, the gap in r²SCAN is typically 20 to 40% too narrow, by our tests, and can be under half the real one."]}, "run_times": {"this_property": ["r²SCAN+SOC single point with band energies, 8 runs (12 atoms, 60 k-points): from 14 s (bands at 4 k-points) to 49 s (bands at 91 k-points) on 16 vCPUs (AMD EPYC), summing to 3.6 min.", "Gaussian-process model of a hybrid's correction to the bands, 4 runs: 1 to 2 s each on 4 vCPUs, summing to 6 s.", "HSE06+SOC single point with band energies, 4 runs (12 atoms, 18 k-points, light settings): from 70 s (bands at 12 k-points) to 81 s (bands at 9 k-points) on 32 vCPUs (AMD EPYC), summing to 5.1 min.", "r²SCAN+SOC single point with band energies, 6 runs (12 atoms, 60 k-points): from 49 s to 2.3 min (both of those: bands at 90 k-points) on 16 vCPUs (Intel Xeon), summing to 8.2 min.", "BoltzTraP2, band interpolation and Boltzmann transport, 3 runs (12 atoms, 14 bands): from 21 s to 34 s (both of those: 793 irreducible k-points) on 4 vCPUs (AMD EPYC), summing to 83 s.", "BoltzTraP2, band interpolation and search for valleys (12 atoms, 14 bands, 260 irreducible k-points): 9 s on 4 vCPUs (AMD EPYC).", "Together these used 6.0 vCPU-hours."]}}